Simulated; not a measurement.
{"formula": "Sr3Pt2Bi3", "space_group": "Cmcm", "property": "optical response and colour of a metal", "method": {"name": "r²SCAN+rVV10", "program": "dft", "known_error": "In our tests on 21 metals, its reflectance near 633 nm missed the measured one by 4 percentage points in the median, but by 19 to 28 in copper, TiN and AuAl₂, and in an earlier test by 38 in VN."}, "notes": ["The spectrum is that of independent particles, without local fields or spin–orbit coupling. The free electrons' damping isn't calculated, but taken as 0.1 eV. The transitions between bands are smeared by 0.1 eV, and their lifetimes, which would smooth peaks and dips, are left out.", "A reflectance is a flat surface's at normal incidence, and the colour is that of its mirror reflection in daylight. They and ε are means over polarisations. The film is free-standing and has that mean ε, and the sunlight is AM1.5G. The sphere is far smaller than the wavelength, and a value for a range is a mean over photon energy.", "The lowest plasmon is taken as the first energy at which ε₁ rises through zero with an ε₂ under 2, or under 5 if that zero is sharp. The strongest peak of energy loss can lie far higher. Over 8 eV ε₁ often grazes zero, so the plasmon can be many eV wide, and another zero could have counted. Its energy hasn't been tested against measurement."], "values": {"unscreened_plasma_energy_of_free_electrons_eV": 2.49, "least_unscreened_plasma_energy_over_polarisations_eV": 2.11, "polarisation_of_plasmon_and_onset": "along a", "lowest_plasmon_eV": 12.14, "interband_onset_eV": null, "reflectance_percent": {"450 nm": 43, "550 nm": 40, "633 nm": 43, "650 nm": 45}, "permittivity_at_633_nm": {"ε1": 4.1, "ε2": 14}, "interband_ε2": {"0.5 eV": 29, "0.75 eV": 19, "1 eV": 15, "1.25 eV": 13, "1.5 eV": 13, "2 eV": 13, "3 eV": 12, "5 eV": 7.7}, "colour_CIELAB": {"L*": 70, "a*": 3, "b*": -2, "C*": 3}, "sunlight_absorbed_by_an_opaque_piece_percent": 56, "daylight_through_a_10_nm_film_percent": 34, "width_of_hyperbolic_range_eV": 0.0, "absorption_of_a_small_sphere_in_water_um2_per_um3": {"400 to 700 nm": 15, "700 to 1350 nm": 6.5}, "mean_interband_ε2_from_800_to_2500_nm": 16}, "structure": {"cell": {"a": 4.793, "b": 11.669, "c": 16.133}, "sites": [["Sr", "4c", 0, 0.1336, 0.25], ["Sr", "8f", 0, 0.4144, 0.1103], ["Pt", "8f", 0, 0.3044, 0.6045], ["Bi", "4c", 0, 0.8335, 0.25], ["Bi", "8f", 0, 0.1329, 0.0321]], "relaxed_in": "r²SCAN+rVV10", "starting_structure": "a calculated one from the Alexandria database"}, "ground_state": {"method": "r²SCAN+rVV10", "program": "dft", "energy_above_hull_meV_per_atom": 20, "magnetic_order": "none"}, "notes_on_the_results": {"notes": ["The free electrons' plasma energy is 2.49 eV (3.1 along a, 2.2 along b and 2.1 along c). The plasmon is given for light polarised along a, where the crystal conducts best. That polarisation's ε₁ first rises through zero at 1.16 eV, but with an ε₂ of 14 that is too damped to count as a plasmon. The lowest zero that is sharp, or has little loss, is the plasmon at 12.14 eV.", "For light polarised along a, the ε₂ of the transitions between bands is already over 1 at 0.3 eV, the lowest energy that is looked at, so no onset is given. A clear window, in which it stays under 1 just above the plasmon, is looked for only where the plasmon lies under 5 eV.", "At 633 nm, depending on the polarisation, it reflects 41% along a, 42% along b and 46% along c, a contrast of 5 points.", "The absorption of a small sphere of it in water has no strong, clear peak between 0.5 and 5 eV, but rises to 60 μm² per μm³ by 5 eV. The sphere's plasmon needs ε₁ near −3.5 and a small ε₂.", "From 3.27 eV to 4.49 eV, ε₁ is negative for one polarisation and positive for another, and that is the widest of several such stretches. But to count as hyperbolic it has to be larger in size than ε₂ in both, and no such range is 0.05 eV wide. Within that stretch it comes nearest at 3.53 eV, where ε is 0.81 + 10i along a, 1.2 + 7.8i along b and −1.6 + 11i along c."]}, "run_times": {"this_property": ["r²SCAN+rVV10 single point with independent-particle optics (16 atoms, 180 k-points, 285 bands, k·p interpolation between the k-points): 2.1 min on 16 vCPUs (AMD EPYC)."]}}